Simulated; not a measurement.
{"formula": "Cu4AuZn5", "space_group": "P4/mmm", "property": "plasma frequency and Fermi velocity", "method": {"name": "r²SCAN", "program": "The DFT code and BoltzTraP2 26.3.1", "known_error": "In our tests on 28 metals, its plasma frequencies missed the measured ones by 13% in the median and were mostly too high, most of all in the magnets Fe and FeSn, at 1.7 and 2.6 times the measured."}, "notes": ["BoltzTraP2 interpolated the bands from 972 irreducible k-points. The sums over the Fermi surface are at 300 K, without spin–orbit coupling. The plasma frequency is Drude's, unscreened. All electrons are taken to have one mean free path λ, which isn't calculated. Correlations that make electrons heavier are left out."], "values": {"plasma_frequency_eV": 8.43, "rms_fermi_velocity_1e5_m_per_s": 12.4, "resistivity_times_mean_free_path_1e-16_ohm_m2": 8.83, "lowest_plasma_frequency_eV": 7.8, "highest_plasma_frequency_eV": 8.73, "resistivity_times_mean_free_path_along_best_axis_1e-16_ohm_m2": 8.12, "resistivity_times_mean_free_path_along_worst_axis_1e-16_ohm_m2": 10.7}, "structure": {"cell": {"a": 2.984, "c": 14.695}, "sites": [["Cu", "2g", 0, 0, 0.2139], ["Cu", "2g", 0, 0, 0.4043], ["Au", "1a", 0, 0, 0], ["Zn", "1d", 0.5, 0.5, 0.5], ["Zn", "2h", 0.5, 0.5, 0.1177], ["Zn", "2h", 0.5, 0.5, 0.3084]], "relaxed_in": "r²SCAN", "starting_structure": "a calculated one from the Alexandria database"}, "ground_state": {"method": "r²SCAN", "program": "dft", "energy_above_hull_meV_per_atom": 9, "magnetic_order": "none"}, "notes_on_the_results": {"notes": ["The plasma frequency is 8.73 eV in the ab plane and 7.80 along c, with a root mean square of 8.43. On their own k-mesh, these sums have 0.23 states per eV and atom at the Fermi level.", "The resistivity times λ is 8.12 × 10⁻¹⁶ Ω m² in the ab plane and 10.7 along c, with a harmonic mean of 8.83."]}, "run_times": {"this_property": ["r²SCAN single point with band energies (10 atoms, 507 k-points, bands at 77 k-points): 19 s on 4 vCPUs (AMD EPYC).", "r²SCAN single point with band energies, 6 runs (10 atoms, 507 k-points): from 10 s (bands at 156 k-points) to 23 s (bands at 972 k-points) on 16 vCPUs (AMD EPYC), summing to 97 s.", "BoltzTraP2, band interpolation and Boltzmann transport, 4 runs (10 atoms, 6 bands): from 12 s (156 irreducible k-points) to 28 s (972 irreducible k-points) on 4 vCPUs (Intel Xeon), summing to 66 s.", "Together these used 32 vCPU-minutes."]}}